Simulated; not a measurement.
{"formula": "Ba2MgMoO6", "space_group": "Fm-3m", "property": "point defect", "of": {"defect": "Ba on Mg's site"}, "method": {"name": "r²SCAN supercell at one k-point, searched from several starting structures in PBEsol, relaxed in VASP, given its energies by single points in our DFT code, corrected for its size, and set against HSE06's band edges", "program": "VASP 6.6.1 for the supercells' structures, with our DFT code for their energies, our DFT code for the band edges and the permittivity, and pydefect 0.10.1 for the correction", "known_error": "This sort of defect wasn't checked systematically, but donors' levels deeper than 0.1 eV were 0.4 eV from measured ones on average, and anion vacancies' 0.6 eV; formation energies were 0.5 eV off for Schottky and Frenkel pairs, nearly all in halides, and a like calculation of neutral oxygen vacancies was 0.8 eV off. All those tests but the oxygen vacancies' had VASP's energies for the supercells, and not our DFT code's. The cells weren't relaxed again in our DFT code, which would usually change the energies only slightly."}, "notes": ["O₂ is taken as no richer than at 1000 K and 1 bar, and all else is at 0 K.", "The remaining notes are on the crystal's structure and ground state.", "The gap in r²SCAN is typically 20 to 30% too narrow, by our tests."], "values": {"host_band_gap_eV": 3.46, "stable_charges": [2, 0], "transition_levels": [{"charges": "+2/0", "above_valence_band_eV": null, "below_conduction_band_eV": null}], "formation_energy_with_fermi_level_at_valence_band_top_eV": {"+2": null, "+1": 2.26, "0": 3.39}, "formation_energy_with_fermi_level_in_mid_gap_eV": 3.39, "growth_for_these_energies": {"favours_the_defect": "most", "chemical_potentials_from_elements_at_0_K_eV": {"Ba": -4.42, "Mg": -5.23}, "in_equilibrium_with": ["solid Ba₂MoO₅ (structure by analogy)", "solid BaO from the Materials Project"]}, "opposite_growth": {"chemical_potentials_from_elements_at_0_K_eV": {"Ba": -5.3, "Mg": -4.85}, "in_equilibrium_with": ["solid MgO from the Materials Project", "solid BaMoO₄ from the Materials Project"], "adds_to_formation_energy_eV": 1.27}}, "structure": {"cell": {"a": 8.098}, "sites": [["Ba", "8c", 0.25, 0.25, 0.25], ["Mg", "4a", 0, 0, 0], ["Mo", "4b", 0.5, 0.5, 0.5], ["O", "24e", 0.2618, 0, 0]], "relaxed_in": "r²SCAN", "starting_structure": "a calculated one from the Materials Cloud three-dimensional crystals database, as copied in the data set Massive Atomic Diversity"}, "ground_state": {"method": "r²SCAN", "program": "our DFT code", "energy_above_hull_meV_per_atom": 0, "magnetic_order": "none"}, "notes_on_the_results": {"notes": ["Charges from +2 to −2 were calculated, in a supercell of 60 atoms whose images lie 9.9 Å apart. There, at one mean-value k-point, away from Γ, VASP relaxed 16 defect structures with PBEsol, and then, with r²SCAN, the best at each charge that the defect held. A relaxation stops, often at its first step in the second functional, once it is predicted to gain under 4 meV more in the first or 8 meV in the second, and that gain is counted. One that runs out of steps may have up to 50 meV left. The size correction (after Kumagai and Oba) uses a static permittivity of 23.", "Aligned by the mean electrostatic potential, HSE06's valence-band top lies 0.75 eV below r²SCAN's, and its conduction-band bottom 0.24 eV above r²SCAN's, whose gap is 2.47 eV with the supercell's settings. Unless it is said below, a deep level stays put while those edges move, so its depth changes by that edge's shift.", "The formation energies and levels are from single points in our DFT code with r²SCAN, at the same k-point, on the structures that VASP relaxed: the perfect cell's and the defect's at charges of +2, +1 and 0. The elements' energies are our DFT code's too, as the chemical potentials are. The structures, the spins, the orbitals that decide which states count and the relaxation that follows a capture are VASP's. So are r²SCAN's own gap and band edges above, and the energy by which the perfect crystal traps a carrier, which therefore compares only roughly with the energies here.", "At a charge of 0, it has 6 O at 2.32 to 2.41 Å, where Mg had 6 O at 2.12 Å. At a charge of +2, it has 6 O at 2.39 to 2.82 Å, where Mg had 6 O at 2.12 Å, and lies 0.7 Å off the site, and one O atom has moved 1.6 Å away from the defect's site, and two O have formed a bond of 1.47 Å.", "Where this defect's charge is +2 or +1, an atom has left its site, or a carrier lies some way off, so the defect has no clear centre. The size correction's point charge is then put at whichever of several places, among the defect's parts, makes the correction largest. One point charge describes so extended a defect only roughly, so those energies and their levels are less sure.", "By this method, but for the move of the valence-band top to HSE06's, the last hole at a charge of +2 is bound hardly more deeply, if at all, than one that traps itself in the perfect crystal, which gains 0.47 eV with its self-interaction avoided. So it may belong or pass to the host, and that charge may not be stable. An electron that might trap itself beside it wasn't sought. This Ba has no valence electron left to give once the defect's charge is 0, so at +2 the further holes are on the host's atoms. Only the nearest neighbours are listed, so longer bonds may be left out. In such a compound of Mo, HSE06's gap may be too wide as well as too narrow, and the levels' depths err with it. The edges' error also passes into the formation energies of charged states, and of those with a shallow or localised carrier.", "At one or more charges, the potentials at the distant atoms, on which the correction for the supercell's size is aligned, disagree among themselves. So that correction is unusually uncertain there, and the values that it's likeliest to spoil aren't given."]}, "run_times": {"this_property": ["Our DFT code, r²SCAN single point (10 atoms, 4×4×4 k-mesh): 5 s on 4 vCPUs (AMD EPYC).", "Our DFT code, HSE06 single point (10 atoms, 4×4×4 k-mesh): 8 s on 16 vCPUs (AMD EPYC).", "Our DFT code, r²SCAN single point with band energies (10 atoms, 5×5×5 k-mesh, bands at 4 k-points): 6 s on 4 vCPUs (Intel Xeon).", "Our DFT code, r²SCAN DFPT Γ-point phonons, permittivity and Born charges with their ground state (10 atoms, 5×5×5 k-mesh, further k-points of its own for the field's response): 22 s on 16 vCPUs (Intel Xeon).", "pydefect, finite-size charge corrections, 16 runs: 2 to 3 s each on 4 vCPUs, summing to 35 s.", "Our DFT code, r²SCAN single point, 4 runs (60 atoms, 1 k-point): from 12 s (charged cell) to 24 s (spin-polarised, charged cell) on 4 vCPUs (Intel Xeon), summing to 76 s.", "Its runs, timed or not, include those on the perfect crystal, and any on an element, but not those behind its hull of competing phases."]}}